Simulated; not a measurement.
{"formula": "K2Sc2ZrS6", "space_group": "C2/m", "property": "relaxed structure and formation energy", "method": {"name": "r²SCAN+rVV10", "program": "dft"}, "notes": ["A learned potential took the relaxation's first steps, and DFT finished it. No distortion of lower symmetry was looked for, except any that an order of spins or orbitals brings, so the crystal may be unstable against one.", "The hull is built from a list of measured and predicted phases of these elements, in the same method. Most of those were relaxed by a learned potential and then loosely by DFT, which in a few left the potential's cell as it was.", "In our tests the cohesive energies of 22 transition metals missed by 0.4 eV per atom on average, and a compound carries its elements' errors in proportion.", "A label such as S1 counts that element's sites, in the structure's order.", "The formation energy is relative to bcc K, hcp Sc (ferromagnetic in r²SCAN+rVV10, unlike the real metal; the moments lower that metal by about 40 meV per Sc atom), ω-Zr (lower in r²SCAN+rVV10 than its usual form) and orthorhombic S₈.", "Our list of phases has no other structure of this formula, so none was compared.", "The gap in r²SCAN+rVV10 is typically 20 to 30% too narrow, by our tests."], "values": {"formation_energy_eV_per_atom": -2.014, "energy_above_hull_meV_per_atom": 0, "cohesive_energy_eV_per_atom": 5.17, "band_gap_eV": 1.84, "gap_is_direct": false, "least_direct_gap_eV": 2.41, "density_g_per_cm3": 2.79, "volume_Å3_per_atom": 24.43, "magnetic_order": "none", "dimensions_of_bonding": 3, "is_polar": false, "nearest_neighbours_Å": {"Zr–S": 2.57, "Sc–S": 2.59, "K–S": 3.14}, "neighbours": {"K": "6 S at 3.14 Å", "Sc": "6 S at 2.59 Å [ScS₆ octahedron]", "Zr": "6 S (4 at 2.57 and 2 at 2.58 Å) [ZrS₆ octahedron]", "S1": "1 Zr at 2.58 Å, 2 Sc at 2.59 Å and 2 K at 3.14 Å", "S2": "1 Zr at 2.57 Å, 2 Sc at 2.59 Å and 2 K at 3.14 Å"}, "shortest_distances_of_other_pairs_Å": {"K–K": 3.73, "Sc–Zr": 3.74, "Sc–Sc": 3.74}, "lowest_mixture_of_other_formulas": [{"formula": "K3Sc3ZrS8", "space_group": "R-3m", "share_of_atoms": 0.909, "formation_energy_eV_per_atom": -2.025, "structure_is_from": "Alexandria"}, {"formula": "ZrS2", "space_group": "P-3m1", "share_of_atoms": 0.091, "formation_energy_eV_per_atom": -1.796, "structure_is_from": "the Materials Project"}], "energy_above_that_mixture_meV_per_atom": -11}, "structure": {"cell": {"a": 6.477, "b": 11.212, "c": 7.714, "beta": 106.37}, "sites": [["K", "4g", 0, 0.1674, 0], ["Sc", "4h", 0, 0.3332, 0.5], ["Zr", "2c", 0, 0, 0.5], ["S", "4i", 0.2674, 0, 0.308], ["S", "8j", 0.2305, 0.1653, 0.6923]], "relaxed_in": "r²SCAN+rVV10", "before_relaxation": {"source": "a calculated one from the Alexandria database", "space_group": "C2/m", "cell": {"a": 6.519, "b": 11.281, "c": 7.838, "beta": 106.2}, "sites": [["K", "4g", 0, 0.1671, 0], ["Sc", "4h", 0, 0.3332, 0.5], ["Zr", "2c", 0, 0, 0.5], ["S", "4i", 0.2682, 0, 0.3104], ["S", "8j", 0.2296, 0.1657, 0.69]]}}, "notes_on_the_results": {"notes": ["Through its 6 S, Sc shares edges with 3 Sc and 3 Zr. Through its 6 S, Zr shares edges with 6 Sc. That count leaves out K.", "The relaxed crystal is itself among the listed phases, one from Alexandria.", "No moments survive from a start with parallel spins.", "The band gap is indirect, from Γ to the zone-boundary point k = (0, 1, 0). The least direct gap lies at a point near k = (0, 0.86, 0). Here k is in the reciprocal axes of the conventional cell."], "on_the_method": {"known_error": "On compounds with a large volume per atom in our tests, it missed measured formation enthalpies by 0.06 eV per atom and volumes by 1.7% on average. Its competing phases and elements may have used any of our builds. Put on one zero, their energies agreed within 0.13 meV per atom in nine of ten, but about one magnetic run in fifty ended in another state."}}, "run_times": {"relaxation_and_ground_state": ["The learned potential PET-MAD, first guess at the structure, which DFT may not use (11 atoms): 11 s on 4 vCPUs (Intel Xeon).", "r²SCAN+rVV10 single point (11 atoms, 36 k-points, spin-polarised): 14 s on 4 vCPUs (Intel Xeon).", "r²SCAN+rVV10 single point (11 atoms, 180 k-points): 12 s on 16 vCPUs (Intel Xeon).", "r²SCAN+rVV10 relaxation (11 atoms, 36 k-points, 5 steps): 10 s on 16 vCPUs (Intel Xeon).", "r²SCAN+rVV10 single point with band energies (11 atoms, 36 k-points, bands at 83 k-points): 9 s on 16 vCPUs (AMD EPYC).", "r²SCAN+rVV10 single point with band energies, 2 runs (11 atoms, 36 k-points): 7 s (bands at 15 k-points) and 22 s (bands at 34 k-points) on 4 vCPUs.", "Together these used 12 vCPU-minutes."]}}